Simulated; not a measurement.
{"formula": "AgMgGaF6", "space_group": "P-31c", "property": "infrared spectrum", "method": {"name": "r²SCAN, from the harmonic vibrations at Γ and the Born charges", "program": "dft", "known_error": "In our tests of r²SCAN on 200 measured infrared and Raman lines of 41 crystals, half of the frequencies were within 1.6% and nine in ten within 7%, soft ones worst, but no intensity was compared with a measurement."}, "notes": ["By symmetry, the optical modes are 3A1g + 8Eg, seen in Raman spectra alone; 5A2u + 9Eu, seen in infrared spectra alone; and 4A1u + 5A2g, seen in neither.", "Only a few kinds of bond are examined in naming a mode's motion, so it may also stretch others.", "The lines are at their harmonic, transverse frequencies. Stability away from Γ wasn't calculated. Intensities are areas, averaged over directions and for a mole of the formula as it's written. A relative one has the largest as 100, and is null where symmetry forbids the line. Brackets give the direction of the field that is absorbed. Only the main shares of the kinetic energy are given.", "The remaining notes are on the crystal's structure and ground state.", "r²SCAN puts Cu's and Ag's filled d levels too high, so such a compound's gap is typically 1 to 2 eV too narrow, and can close."], "values": {"infrared_active_lines": 14, "strongest_line_cm-1": 429, "its_intensity_km_per_mol": 1024, "total_intensity_km_per_mol": 2007, "highest_polar_longitudinal_frequency_cm-1": 563, "lines": [{"frequency_cm-1": 50, "symmetry": "Eg", "relative_intensity": null, "raman_active": true, "kinetic_energy": "F 56%, Ga 33%"}, {"frequency_cm-1": 72, "symmetry": "Eu (⊥ c)", "relative_intensity": 0, "raman_active": false, "kinetic_energy": "Ag 99%"}, {"frequency_cm-1": 77, "symmetry": "A2g", "relative_intensity": null, "raman_active": false, "kinetic_energy": "F 58%, Ga 35%"}, {"frequency_cm-1": 85, "symmetry": "A2u (∥ c)", "relative_intensity": 4, "raman_active": false, "kinetic_energy": "Ag 52%, F 40%"}, {"frequency_cm-1": 93, "symmetry": "Eu (⊥ c)", "relative_intensity": 5, "raman_active": false, "kinetic_energy": "Ag 65%, F 21%"}, {"frequency_cm-1": 107, "symmetry": "A1u", "relative_intensity": null, "raman_active": false, "kinetic_energy": "Ag 98%"}, {"frequency_cm-1": 131, "symmetry": "Eu (⊥ c)", "relative_intensity": 0, "raman_active": false, "kinetic_energy": "F 98%"}, {"frequency_cm-1": 139, "symmetry": "Eg", "relative_intensity": null, "raman_active": true, "kinetic_energy": "F 99%"}, {"frequency_cm-1": 168, "symmetry": "A2g", "relative_intensity": null, "raman_active": false, "kinetic_energy": "Mg 49%, F 28%, Ga 23%"}, {"frequency_cm-1": 176, "symmetry": "A2u (∥ c)", "relative_intensity": 0, "raman_active": false, "kinetic_energy": "Mg 45%, F 27%, Ga 26%"}, {"frequency_cm-1": 203, "symmetry": "A1u", "relative_intensity": null, "raman_active": false, "kinetic_energy": "F 99%"}, {"frequency_cm-1": 206, "symmetry": "A2u (∥ c)", "relative_intensity": 0, "raman_active": false, "kinetic_energy": "F 71%, Ga 17%"}, {"frequency_cm-1": 209, "symmetry": "A2g", "relative_intensity": null, "raman_active": false, "kinetic_energy": "F 83%, Ga 16%"}, {"frequency_cm-1": 210, "symmetry": "A1g", "relative_intensity": null, "raman_active": true, "kinetic_energy": "F 100%"}, {"frequency_cm-1": 228, "symmetry": "Eu (⊥ c)", "relative_intensity": 12, "raman_active": false, "kinetic_energy": "F 86%"}, {"frequency_cm-1": 233, "symmetry": "Eg", "relative_intensity": null, "raman_active": true, "kinetic_energy": "F 87%"}, {"frequency_cm-1": 295, "symmetry": "Eg", "relative_intensity": null, "raman_active": true, "kinetic_energy": "F 86%"}, {"frequency_cm-1": 301, "symmetry": "Eu (⊥ c)", "relative_intensity": 12, "raman_active": false, "kinetic_energy": "F 84%"}, {"frequency_cm-1": 334, "symmetry": "Eg", "relative_intensity": null, "raman_active": true, "kinetic_energy": "F 47%, Mg 29%, Ga 23%"}, {"frequency_cm-1": 336, "symmetry": "Eu (⊥ c)", "relative_intensity": 0, "raman_active": false, "kinetic_energy": "F 48%, Mg 29%, Ga 23%"}, {"frequency_cm-1": 359, "symmetry": "Eg", "relative_intensity": null, "raman_active": true, "kinetic_energy": "F 100%", "motion": "stretches Ga–F"}, {"frequency_cm-1": 368, "symmetry": "Eu (⊥ c)", "relative_intensity": 4, "raman_active": false, "kinetic_energy": "F 99%", "motion": "stretches Ga–F"}, {"frequency_cm-1": 422, "symmetry": "A2u (∥ c)", "relative_intensity": 18, "raman_active": false, "kinetic_energy": "F 56%, Mg 43%", "motion": "stretches Mg–F"}, {"frequency_cm-1": 423, "symmetry": "A1g", "relative_intensity": null, "raman_active": true, "kinetic_energy": "F 100%", "motion": "stretches Mg–F"}, {"frequency_cm-1": 424, "symmetry": "A1u", "relative_intensity": null, "raman_active": false, "kinetic_energy": "F 100%", "motion": "stretches Mg–F"}, {"frequency_cm-1": 429, "symmetry": "Eu (⊥ c)", "relative_intensity": 100, "raman_active": false, "kinetic_energy": "F 48%, Mg 47%", "motion": "stretches Mg–F"}, {"frequency_cm-1": 429, "symmetry": "Eg", "relative_intensity": null, "raman_active": true, "kinetic_energy": "F 48%, Mg 48%", "motion": "stretches Mg–F"}, {"frequency_cm-1": 434, "symmetry": "A2g", "relative_intensity": null, "raman_active": false, "kinetic_energy": "F 75%, Mg 24%", "motion": "stretches Mg–F"}, {"frequency_cm-1": 470, "symmetry": "A2u (∥ c)", "relative_intensity": 35, "raman_active": false, "kinetic_energy": "F 70%, Ga 25%", "motion": "stretches Ga–F"}, {"frequency_cm-1": 496, "symmetry": "Eg", "relative_intensity": null, "raman_active": true, "kinetic_energy": "F 77%", "motion": "stretches Ga–F"}, {"frequency_cm-1": 502, "symmetry": "Eu (⊥ c)", "relative_intensity": 6, "raman_active": false, "kinetic_energy": "F 78%", "motion": "stretches Ga–F"}, {"frequency_cm-1": 528, "symmetry": "A1u", "relative_intensity": null, "raman_active": false, "kinetic_energy": "F 100%", "motion": "stretches Ga–F"}, {"frequency_cm-1": 529, "symmetry": "A1g", "relative_intensity": null, "raman_active": true, "kinetic_energy": "F 100%", "motion": "stretches Ga–F"}, {"frequency_cm-1": 563, "symmetry": "A2g", "relative_intensity": null, "raman_active": false, "kinetic_energy": "F 56%, Ga 24%, Mg 20%", "motion": "stretches Ga–F"}]}, "structure": {"cell": {"a": 5.202, "c": 10.284}, "sites": [["Ag", "2b", 0, 0, 0], ["Mg", "2c", "1/3", "2/3", 0.25], ["Ga", "2d", "2/3", "1/3", 0.25], ["F", "12i", 0.0132, 0.3806, 0.6482]], "relaxed_in": "r²SCAN", "starting_structure": "a calculated one from the Alexandria database"}, "ground_state": {"method": "r²SCAN", "program": "dft", "energy_above_hull_meV_per_atom": 28, "magnetic_order": "none"}, "notes_on_the_results": {"notes": ["The Born charges, as means over directions and each element's atoms, are 1.37 for Ag, 2.00 for Mg, 2.96 for Ga and −1.05 for F. A line's dipole needn't follow from the mean Born charges, since their principal values run from −1.41 to −0.70 for F."]}, "run_times": {"this_property": ["r²SCAN DFPT Γ-point phonons, permittivity and Born charges with their ground state (18 atoms, 75 k-points, further k-points of its own for the field's response): 42 s on 16 vCPUs (AMD EPYC)."]}}